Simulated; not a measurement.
{"material": "TiC on β-Ga₂O₃(100)", "family": "contacts to zinc oxide and gallium oxide", "design": {"semiconductor": "beta-Ga2O3", "face": "(100)", "contact": "TiC"}, "name": "TiC on β-Ga₂O₃(100)", "semiconductor": "beta-Ga2O3", "semiconductor_face": "(100)", "contact": "TiC", "contact_structure": "rock salt", "contact_space_group": "Fm-3m", "spin": "none, so any magnetic order is left out", "terminating_element": null, "segregated_element": null, "method": "Periodic cells of alternating semiconductor and contact, each with two interfaces and its own orientation of the contact, which takes the strain. The learned potential PET-MAD chose each cell's endings and arrangement. The DFT code then relaxed all but the semiconductor's middle in r²SCAN (PAW, 480 eV). A barrier joins r²SCAN's Fermi level to the bulk's HSE06 band edges through the electrostatic potential in that middle. It and the interface energy are means of the cell's two interfaces. The interface energy is against the bulk semiconductor and the strained contact, whose strain energy is the learned potential's, at the chemical potentials given, which are in the middle of any range that is left free, and against the pure element for any added atoms. That with no reservoir has each cell at the potentials that favour it least, of those that the two crystals allow. A relaxation has settled once its forces are under 0.12 eV/Å and the next step promises under 0.03 eV, or once they are under 0.35 eV/Å and two steps have gained under 0.03 eV.", "check_against_measurements": {"summary": "This method failed its comparison with measurements on such contacts. Against published electron barriers of 28 contacts on ZnO and β-Ga₂O₃, it was 0.57 eV off (root mean square), and 0.28 eV too low on average. The difference between two contacts was 0.75 eV off, which is worse than the 0.25 eV of predicting none, as it makes barriers vary with the metal far more than measured ones do. Compounds and interface energies are unchecked. That comparison came before the search was made to favour stoichiometric faces, and a rerun of most of its cases was still worse than predicting none. The calculated gaps of ZnO and β-Ga₂O₃ are only 2.50 and 4.19 eV, against a measured 3.35 (as quoted in Allen's thesis, University of Canterbury, 2008) and 4.88 (as quoted by Mock et al., Physical Review B 96, 245205, 2017), so hole barriers are probably too low. So these values are this method's, and aren't known to be a real contact's.", "properties": {}}, "notes": ["every interface is clean and at 0 K; the search lets the outer 3 to 4 Å of each crystal mix, which for a reactive metal can take up most or all of the contact, as that may be only 11 Å thick", "the search is short and can miss the lowest arrangement, and the barriers have no image lowering or band bending", "the k-mesh is shifted to leave out the zone's centre, so states at a band's very edge aren't sampled; a negative barrier means that the Fermi level lies in the band, and its size is rough", "in choosing the cells, any more or less O than a stoichiometric face has was priced at whichever end of the semiconductor's range of chemical potentials favours it least"], "caution": "Some of these results are doubtful; see the notes after them.", "electron_barrier_eV": -0.0, "hole_barrier_eV": 4.19, "hse06_band_gap_eV": 4.19, "interface_energy_J_per_m2": -1.73, "interface_energy_with_no_reservoir_J_per_m2": 0.84, "values_are": "means over the cells", "cells_without_a_result": 0, "barrier_standard_error_eV": 0.27, "barrier_standard_error_is": "from the 0.27 eV by which such a contact's cells usually scatter", "chemical_potentials_against_the_elements_eV": {"Ga": -2.61, "O": -1.74, "Ti": -1.04, "C": -1.04}, "cells": [{"contact_face": "(100)", "contact_strains_percent": [-0.7, -5.1], "area_angstrom2": 35.3, "formula": "C20Ga33O53Ti25", "electron_barrier_eV": -0.0, "hole_barrier_eV": 4.19, "interface_energy_J_per_m2": -1.73, "rough_electron_barriers_at_the_semiconductors_upper_and_lower_faces_from_the_field_in_its_middle_eV": [0.08, -0.09], "depth_of_the_deepest_atom_whose_bonding_differs_from_the_bulks_angstrom": 4.0, "k_mesh": [6, 4, 1], "largest_force_eV_per_angstrom": 0.125, "relaxation_settled": true, "thickest_mixed_layer_angstrom": 2.0, "contact_atoms": 45, "contact_atoms_over_3.6_angstrom_from_the_semiconductors": 20, "structure_from_the_learned_potential": {"lattice_angstrom": [[0.0, 5.808, 0.0], [-6.077, 0.0, 0.0], [1.275, 1.512, 39.399]], "species": ["Ti", "Ti", "Ti", "Ti", "C", "C", "C", "C", "Ti", "Ti", "Ti", "O", "O", "Ti", "C", "C", "O", "O", "Ga", "Ga", "Ga", "O", "O", "O", "O", "Ga", "Ga", "Ga", "O", "O", "O", "O", "Ga", "Ga", "O", "Ga", "Ga", "O", "O", "O", "O", "O", "O", "O", "Ga", "Ga", "Ga", "Ga", "O", "O", "O", "O", "Ga", "Ga", "Ga", "Ga", "O", "O", "O", "O", "O", "O", "O", "O", "Ga", "Ga", "Ga", "Ga", "O", "O", "O", "O", "Ga", "Ga", "Ga", "Ga", "O", "O", "O", "O", "O", "O", "O", "O", "Ga", "Ga", "Ga", "Ga", "O", "O", "O", "O", "Ga", "Ga", "Ga", "O", "O", "O", "O", "Ti", "C", "O", "C", "Ti", "Ti", "Ti", "Ti", "Ti", "C", "C", "C", "C", "Ti", "Ti", "Ti", "C", "C", "C", "C", "Ti", "Ti", "Ti", "Ti", "C", "C", "C", "C", "Ti", "Ti", "Ti", "Ti"], "cartesian_positions_angstrom": [[-1.267, 1.382, -17.564], [-4.314, 1.382, -17.556], [-4.31, 4.31, -17.551], [-1.272, 4.309, -17.536], [-5.829, 2.84, -17.476], [-2.791, -0.047, -17.465], [-5.828, 5.754, -17.466], [-2.794, 2.838, -17.462], [-2.802, 2.858, -15.468], [-5.832, 2.874, -15.452], [-5.82, 5.674, -15.362], [-1.238, 1.403, -15.375], [-4.345, 1.404, -15.37], [-2.778, 5.694, -15.338], [-1.282, 4.277, -15.283], [-4.3, 4.282, -15.224], [-2.659, 0.589, -13.391], [-5.9, -0.016, -13.102], [-1.039, 1.439, -12.786], [-4.106, 0.1, -12.398], [-0.127, 3.876, -12.39], [-4.384, 4.213, -11.65], [-4.372, 1.532, -11.212], [-1.628, 4.325, -11.19], [-1.659, 1.546, -11.019], [-3.034, 2.997, -10.892], [-1.732, -0.023, -10.01], [-4.875, 0.998, -9.525], [-0.155, 5.705, -9.026], [-3.27, 0.113, -8.992], [-2.987, 2.942, -8.978], [-5.796, 2.642, -8.913], [-1.358, 2.853, -8.015], [-4.411, 3.033, -7.731], [-1.543, 4.457, -7.11], [-3.041, 5.771, -7.047], [-0.078, 5.7, -7.02], [-1.512, 1.321, -6.948], [-4.575, 4.598, -6.903], [-4.514, 1.367, -6.899], [-3.006, 0.149, -5.08], [-0.02, 0.151, -5.081], [-3.038, 2.77, -4.931], [0.0, 2.77, -4.931], [-1.519, 1.561, -4.864], [-4.557, 1.561, -4.864], [-3.038, 4.38, -4.054], [0.0, 4.38, -4.054], [-1.519, 4.423, -3.02], [-4.557, 4.423, -3.02], [-1.519, 1.426, -2.931], [-4.557, 1.426, -2.931], [0.0, 1.469, -1.897], [-3.038, 1.469, -1.897], [-1.519, 4.288, -1.087], [-4.557, 4.288, -1.087], [0.0, 3.079, -1.02], [-3.038, 3.079, -1.02], [0.0, 5.69, -0.913], [-3.038, 5.69, -0.913], [-1.519, 4.504, 0.913], [-4.557, 4.504, 0.913], [-1.519, 1.308, 1.02], [-4.557, 1.308, 1.02], [0.0, 0.099, 1.087], [-3.038, 0.099, 1.087], [-1.519, 2.918, 1.897], [-4.557, 2.918, 1.897], [0.0, 2.961, 2.931], [-3.038, 2.961, 2.931], [0.0, 5.772, 3.02], [-3.038, 5.772, 3.02], [-4.557, 0.006, 4.054], [-1.519, 0.006, 4.054], [0.0, 2.826, 4.864], [-3.038, 2.826, 4.864], [-4.557, 1.616, 4.931], [-1.519, 1.616, 4.931], [-4.557, 4.238, 5.081], [-1.518, 4.238, 5.081], [0.0, 3.048, 6.922], [-3.039, 3.048, 6.922], [0.0, 5.667, 7.049], [-3.04, 5.667, 7.049], [-4.558, 4.457, 7.027], [-1.52, 4.457, 7.027], [-0.017, 1.476, 7.9], [-3.019, 1.476, 7.901], [-4.557, 1.488, 8.975], [-1.518, 1.489, 8.996], [-1.519, 4.334, 8.996], [-4.557, 4.332, 9.0], [-3.037, 4.368, 9.983], [-0.002, 4.368, 9.983], [-4.558, 1.467, 10.864], [-6.067, 0.102, 11.02], [-3.044, 0.101, 11.021], [-6.069, 2.828, 11.034], [-3.044, 2.829, 11.034], [-1.519, 1.469, 11.078], [-4.556, 1.46, 13.089], [-4.557, 4.365, 13.101], [-1.518, 1.461, 13.108], [-3.096, 0.044, 13.203], [-3.1, 2.878, 13.203], [-6.015, 0.044, 13.203], [-6.014, 2.878, 13.204], [-1.518, 1.459, 15.297], [-6.073, 5.805, 15.278], [-3.038, 5.805, 15.279], [-6.073, 2.918, 15.28], [-3.039, 2.918, 15.28], [-4.556, 4.364, 15.367], [-4.556, 1.459, 15.361], [-1.517, 4.363, 15.388], [-4.556, 4.36, 17.496], [-1.517, 4.36, 17.488], [-4.556, 1.456, 17.505], [-1.517, 1.456, 17.501], [-3.034, 5.82, 17.508], [-6.077, 5.82, 17.507], [-3.034, 2.904, 17.508], [-6.076, 2.904, 17.508], [-3.036, 2.908, 19.704], [-6.074, 2.908, 19.706], [-3.036, 5.809, 19.708], [-6.075, 5.809, 19.707], [-1.517, 4.364, 19.69], [-4.555, 4.364, 19.688], [-1.516, 1.455, 19.696], [-4.555, 1.454, 19.694]]}, "structure_relaxed_in_r2scan": {"lattice_angstrom": [[0.0, 5.808, 0.0], [-6.077, 0.0, 0.0], [1.277, 1.569, 39.395]], "species": ["Ti", "Ti", "Ti", "Ti", "C", "C", "C", "C", "Ti", "Ti", "Ti", "O", "O", "Ti", "C", "C", "O", "O", "Ga", "Ga", "Ga", "O", "O", "O", "O", "Ga", "Ga", "Ga", "O", "O", "O", "O", "Ga", "Ga", "O", "Ga", "Ga", "O", "O", "O", "O", "O", "O", "O", "Ga", "Ga", "Ga", "Ga", "O", "O", "O", "O", "Ga", "Ga", "Ga", "Ga", "O", "O", "O", "O", "O", "O", "O", "O", "Ga", "Ga", "Ga", "Ga", "O", "O", "O", "O", "Ga", "Ga", "Ga", "Ga", "O", "O", "O", "O", "O", "O", "O", "O", "Ga", "Ga", "Ga", "Ga", "O", "O", "O", "O", "Ga", "Ga", "Ga", "O", "O", "O", "O", "Ti", "C", "O", "C", "Ti", "Ti", "Ti", "Ti", "Ti", "C", "C", "C", "C", "Ti", "Ti", "Ti", "C", "C", "C", "C", "Ti", "Ti", "Ti", "Ti", "C", "C", "C", "C", "Ti", "Ti", "Ti", "Ti"], "cartesian_positions_angstrom": [[-1.275, 1.325, -17.557], [-4.322, 1.325, -17.552], [-4.314, 4.251, -17.562], [-1.28, 4.246, -17.549], [-5.835, 2.789, -17.463], [-2.799, -0.109, -17.456], [-5.832, 5.691, -17.464], [-2.8, 2.784, -17.464], [-2.819, 2.818, -15.438], [-5.838, 2.842, -15.428], [-5.835, 5.611, -15.346], [-1.227, 1.338, -15.427], [-4.366, 1.351, -15.426], [-2.786, 5.632, -15.335], [-1.297, 4.224, -15.315], [-4.304, 4.226, -15.257], [-2.693, 0.631, -13.411], [-5.915, 0.03, -13.099], [-1.079, 1.485, -12.823], [-4.126, 0.124, -12.418], [-0.131, 3.901, -12.449], [-4.389, 4.243, -11.632], [-4.359, 1.544, -11.195], [-1.618, 4.34, -11.18], [-1.653, 1.572, -11.011], [-3.032, 3.024, -10.909], [-1.743, -0.003, -10.036], [-4.888, 0.99, -9.546], [-0.174, 5.726, -8.996], [-3.268, 0.141, -8.966], [-2.978, 2.97, -8.96], [-5.798, 2.637, -8.877], [-1.361, 2.866, -8.009], [-4.401, 3.038, -7.736], [-1.542, 4.46, -7.055], [-3.04, 5.773, -7.049], [-0.076, 5.704, -7.024], [-1.51, 1.331, -6.907], [-4.575, 4.596, -6.875], [-4.51, 1.375, -6.855], [-3.008, 0.157, -5.044], [-0.019, 0.159, -5.048], [-3.038, 2.77, -4.931], [0.0, 2.77, -4.931], [-1.519, 1.561, -4.864], [-4.557, 1.561, -4.864], [-3.038, 4.38, -4.054], [0.0, 4.38, -4.054], [-1.519, 4.423, -3.02], [-4.557, 4.423, -3.02], [-1.519, 1.426, -2.931], [-4.557, 1.426, -2.931], [0.0, 1.469, -1.897], [-3.038, 1.469, -1.897], [-1.519, 4.288, -1.087], [-4.557, 4.288, -1.087], [0.0, 3.079, -1.02], [-3.038, 3.079, -1.02], [0.0, 5.69, -0.913], [-3.038, 5.69, -0.913], [-1.519, 4.504, 0.913], [-4.557, 4.504, 0.913], [-1.519, 1.308, 1.02], [-4.557, 1.308, 1.02], [0.0, 0.099, 1.087], [-3.038, 0.099, 1.087], [-1.519, 2.918, 1.897], [-4.557, 2.918, 1.897], [0.0, 2.961, 2.931], [-3.038, 2.961, 2.931], [0.0, 5.772, 3.02], [-3.038, 5.772, 3.02], [-4.557, 0.006, 4.054], [-1.519, 0.006, 4.054], [0.0, 2.826, 4.864], [-3.038, 2.826, 4.864], [-4.557, 1.616, 4.931], [-1.519, 1.616, 4.931], [-4.557, 4.227, 5.031], [-1.519, 4.228, 5.034], [0.002, 3.046, 6.872], [-3.04, 3.046, 6.872], [0.001, 5.672, 6.971], [-3.039, 5.672, 6.971], [-4.557, 4.461, 7.018], [-1.519, 4.461, 7.024], [-0.01, 1.465, 7.892], [-3.027, 1.465, 7.892], [-4.557, 1.48, 8.938], [-1.519, 1.485, 8.936], [-1.519, 4.339, 8.958], [-4.557, 4.334, 8.945], [-3.043, 4.36, 9.964], [0.005, 4.359, 9.963], [-4.557, 1.461, 10.899], [-6.05, 0.099, 10.969], [-3.064, 0.1, 10.969], [-6.051, 2.819, 10.982], [-3.063, 2.819, 10.982], [-1.518, 1.46, 11.082], [-4.556, 1.455, 13.071], [-4.556, 4.36, 13.091], [-1.518, 1.455, 13.076], [-3.085, 0.036, 13.17], [-3.085, 2.875, 13.17], [-6.028, 0.037, 13.168], [-6.028, 2.874, 13.17], [-1.518, 1.456, 15.273], [-6.073, 5.795, 15.271], [-3.042, 5.796, 15.271], [-6.072, 2.923, 15.272], [-3.042, 2.923, 15.272], [-4.557, 4.359, 15.374], [-4.556, 1.456, 15.339], [-1.519, 4.359, 15.397], [-4.557, 4.36, 17.498], [-1.519, 4.36, 17.473], [-4.557, 1.457, 17.488], [-1.519, 1.457, 17.501], [-3.037, 5.823, 17.496], [-6.077, 5.823, 17.497], [-3.038, 2.898, 17.499], [-6.076, 2.898, 17.498], [-3.038, 2.91, 19.698], [-6.077, 2.911, 19.699], [-3.038, 5.809, 19.7], [-6.078, 5.809, 19.696], [-1.519, 4.361, 19.679], [-4.558, 4.361, 19.656], [-1.519, 1.457, 19.656], [-4.559, 1.456, 19.676]]}}], "notes_on_the_results": {"notes": ["in cell 1 one or more of the contact's atoms have at least four O neighbours, as in their oxide, which the mixed layer's thickness can miss; the barrier is that of this reacted interface", "in cell 1 the two interfaces together hold much more O than the semiconductor's formula gives, as the search could add and remove atoms; a real contact with less O to draw on could have another barrier", "at electron barriers under 0.31 eV the Fermi level is inside r²SCAN's own conduction band, whose electrons may hold the barrier up", "in its cell the two crystals have mixed, so the interface isn't abrupt: the barrier there is that of the mixed layer found, and not of the contact's own crystal and face, and the interface energy includes the heat of that reaction, as far as this thin cell and short search let it go", "the search could add or remove atoms at the chemical potentials given, as if from a reservoir, and the interface energy includes what that gained; had the two crystals been their only source, with pure elements left over, the same cells would give 0.84 J/m², or less if those elements reacted in turn", "the valence edge is the highest level on the k-mesh, without spin–orbit coupling, so the gap and the hole barrier may be a little over this method's converged values"]}, "run_times": ["structure search with the learned potential PET-MAD, 2 runs (131 to 175 atoms): 720 to 775 s each on 16 vCPUs (AMD EPYC).", "r²SCAN relaxation (131 atoms): 147 s on 16 vCPUs (AMD EPYC).", "r²SCAN single point (131 atoms): 377 s on 16 vCPUs (Intel Xeon)."]}